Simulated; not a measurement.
{"formula": "K2SrCdF6", "space_group": "P2_1/c", "property": "Bader charges", "method": {"name": "r²SCAN, with Bader's analysis of the density", "program": "our DFT code", "known_error": "In our tests on over 100 crystals, our DFT code's and VASP's mean charges of an element differed by 0.01 e in the median, and by about 0.3 e at most, in perchlorates, where our DFT code's match a calculation with all the electrons."}, "notes": ["A Bader charge is not an oxidation state: in a salt it's usually smaller, and in an alloy it also counts how the atoms share the space.", "Our own script averages the atoms' charges, and gives any maximum of the density on a bond between two like atoms of a non-metal or metalloid to those atoms.", "The remaining notes are on the crystal's structure and ground state.", "The gap of a halide in r²SCAN is typically 25 to 35% too narrow, by our tests."], "structure": {"cell": {"a": 6.199, "b": 6.395, "c": 10.738, "beta": 124.7}, "sites": [["K", "4e", 0.2673, 0.0525, 0.7503], ["Sr", "2a", 0, 0, 0], ["Cd", "2d", 0.5, 0, 0.5], ["F", "4e", 0.1569, 0.0419, 0.2601], ["F", "4e", 0.2678, 0.6988, 0.054], ["F", "4e", 0.3623, 0.215, 0.057]], "relaxed_in": "r²SCAN", "starting_structure": "a calculated one from the Alexandria database"}, "values": {"mean_charges_e": {"K": 0.89, "Sr": 1.7, "Cd": 1.49, "F": -0.83}, "mean_basin_volumes_Å3": {"K": 19.8, "Sr": 16.9, "Cd": 14.4, "F": 17.3}}, "ground_state": {"method": "r²SCAN", "program": "our DFT code", "energy_above_hull_meV_per_atom": 34, "magnetic_order": "none"}, "run_times": {"this_property": ["Our DFT code, r²SCAN single point with Bader charges (20 atoms, 120 k-points): 9 s on 16 vCPUs (Intel Xeon)."]}}